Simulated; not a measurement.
{"material": "amorphous Sc₂Ti₂O₇ on Si", "family": "amorphous insulators on silicon, germanium and other cubic channels", "design": {"channel": "Si", "host": "Ti", "guest": "Sc", "share": 0.5, "nitrogen": 0}, "what": "one periodic stack of amorphous Sc₂Ti₂O₇ and Si(001), with two interfaces", "formula": "Sc22Ti22O93Si88", "method": "A stack is periodic, with two abrupt interfaces on Si(001), and has no native oxide, interlayer, hydrogen or fixed charge. The insulator has just enough extra anions to take the electrons of the faces' cut bonds. The insulator was melted and quenched between the faces by the learned potential PET-MAD, with every mass set to 25 u, under restraints that keep the channel whole, its back bonds free of anions, the anions apart and the film unpolarised. Then r²SCAN relaxed it for up to about eight steps at one k-point, with the channel's inner planes held, and lined up the two sides by the potentials at their atoms. The insulator's edges are medians over 6 cells of the glass alone, which PET-MAD quenched and r²SCAN relaxed. They are from PBE0 with 1/ε∞ of exact exchange, in one snapshot of PET-MAD's zero-point and 300 K vibrations. The channel's edges are HSE06's at r²SCAN's lattice, with the valence edge raised as spin–orbit coupling raises r²SCAN's. The code is our DFT code, but for the channel's lattice and spin–orbit shift and the glass's ε∞, which are VASP's.", "check_against_measurements": {"summary": "This method failed its check, against internal photoemission from one group on 12 channels and photoemission from seven groups on silicon. Between channels, a change in the insulator's conduction edge over the channel's valence edge was 0.68 eV off (root mean square), where 0.5 was allowed and predicting no change gives 0.70. A change of insulator was 0.69 eV off for electrons, against 0.64, and 0.87 for holes, against 0.92. Without silica, both were about twice as far off as predicting no change. Against internal photoemission, the conduction edges of insulators other than silica lay 0.5 eV too low on silicon, on average, and 0.5 eV too high on germanium. Barriers for holes were 0.7 eV too high on average, and Al₂O₃'s and HfO₂'s on silicon 0.9 to 2.3 eV too high. Nine of the alloy channels weren't compared, SiGe among them. The channel's gap, which the barrier for electrons subtracts, is unchecked, as are the density, the permittivity and the bonds.", "properties": {}}, "caveats": ["The potential feels no long-range field, and it sets where the ions near the interface end up, and so the interface's dipole. Melting eight pairs again in r²SCAN moved their mean barriers by up to 0.7 eV, and the standard errors leave that out.", "A stack has a gap if r²SCAN gives it over 0.3 eV at its one k-point. The others are averaged in, and the mean is unsound if they are the majority.", "By our own rule, a cell is partly crystallised if its cations' strongest Bragg peak is over half a perfect crystal's. Glassy ones have 0.15 to 0.4 of it, and some lie between.", "The hybrid's gaps of these glasses can miss those of real films by about 2 eV either way. Silica's is 9.9 eV against a measured 8.9 (Afanas'ev and Stesmans, 2000)."], "against_photoemission": "This very pair wasn't compared. In the check's LaScO₃ on Si, the insulator's conduction edge over the channel's valence edge is 0.18 eV below one group's measured value, and the barrier for holes is within 0.1 eV of what follows from that group's gap of the insulator. In the check's Sc₂O₃ on Si, the insulator's conduction edge over the channel's valence edge is 0.33 eV below one group's measured value, and the barrier for holes is 0.51 eV above what follows from that group's gap of the insulator. In the check's TiO₂ on Si, the barrier for holes is 1.13 eV above one group's measured value. This design may miss by another amount.", "this_stack": {"electron_barrier_ev": 0.177, "hole_barrier_ev": 3.789, "r2scan_gap_at_one_k_point_ev": 0.133}, "mean_of_all_stacks": {"electron_barrier_ev": 0.273, "hole_barrier_ev": 3.698, "percent_with_a_gap": 50.0}, "partly_crystallised": false, "strongest_bragg_peak_of_the_cations": 0.261, "mean_atom_of_the_channel_faces": {"bonds_to_insulator_anions": 2.0, "bonds_to_insulator_cations": 0.0, "bonds_along_the_face": 0.0, "share_with_under_four_bonds": 0.0}, "largest_force_left_ev_angstrom": 0.56, "quench_ps": 14.4, "structure_from_learned_potential": {"lattice_angstrom": [[10.88, 0.0, 0.0], [0.0, 10.88, 0.0], [0.0, 0.0, 30.941]], "sites_fractional": [["Si", 0.0176, 0.0251, 0.4409], ["Si", 0.2233, 0.238, 0.4426], ["Si", 0.0295, 0.5059, 0.4403], ["Si", 0.2287, 0.72, 0.4374], ["Si", 0.524, 0.0022, 0.4447], ["Si", 0.714, 0.2277, 0.4433], ["Si", 0.5104, 0.5209, 0.4372], ["Si", 0.7238, 0.7271, 0.4361], ["Si", 0.1286, 0.3723, 0.3925], ["Si", 0.3742, 0.1194, 0.403], ["Si", 0.1208, 0.8737, 0.3982], ["Si", 0.3713, 0.6233, 0.3918], ["Si", 0.6173, 0.3706, 0.3967], ["Si", 0.8695, 0.1295, 0.3989], ["Si", 0.6249, 0.875, 0.3937], ["Si", 0.8777, 0.6167, 0.399], ["Si", 0.9953, 0.249, 0.3521], ["Si", 0.2505, 0.9984, 0.3545], ["Si", 0.9963, 0.7483, 0.3534], ["Si", 0.2503, 0.4973, 0.3493], ["Si", 0.4928, 0.2449, 0.3537], ["Si", 0.7525, 0.0018, 0.3522], ["Si", 0.498, 0.7516, 0.3505], ["Si", 0.7498, 0.4952, 0.3534], ["Si", 0.125, 0.125, 0.3077], ["Si", 0.375, 0.375, 0.3077], ["Si", 0.125, 0.625, 0.3077], ["Si", 0.375, 0.875, 0.3077], ["Si", 0.625, 0.125, 0.3077], ["Si", 0.875, 0.375, 0.3077], ["Si", 0.625, 0.625, 0.3077], ["Si", 0.875, 0.875, 0.3077], ["Si", 0.0, 0.0, 0.2637], ["Si", 0.25, 0.25, 0.2637], ["Si", 0.0, 0.5, 0.2637], ["Si", 0.25, 0.75, 0.2637], ["Si", 0.5, 0.0, 0.2637], ["Si", 0.75, 0.25, 0.2637], ["Si", 0.5, 0.5, 0.2637], ["Si", 0.75, 0.75, 0.2637], ["Si", 0.125, 0.375, 0.2198], ["Si", 0.375, 0.125, 0.2198], ["Si", 0.125, 0.875, 0.2198], ["Si", 0.375, 0.625, 0.2198], ["Si", 0.625, 0.375, 0.2198], ["Si", 0.875, 0.125, 0.2198], ["Si", 0.625, 0.875, 0.2198], ["Si", 0.875, 0.625, 0.2198], ["Si", 0.0, 0.25, 0.1758], ["Si", 0.25, 0.0, 0.1758], ["Si", 0.0, 0.75, 0.1758], ["Si", 0.25, 0.5, 0.1758], ["Si", 0.5, 0.25, 0.1758], ["Si", 0.75, 0.0, 0.1758], ["Si", 0.5, 0.75, 0.1758], ["Si", 0.75, 0.5, 0.1758], ["Si", 0.125, 0.125, 0.1319], ["Si", 0.375, 0.375, 0.1319], ["Si", 0.125, 0.625, 0.1319], ["Si", 0.375, 0.875, 0.1319], ["Si", 0.625, 0.125, 0.1319], ["Si", 0.875, 0.375, 0.1319], ["Si", 0.625, 0.625, 0.1319], ["Si", 0.875, 0.875, 0.1319], ["Si", 0.9986, 0.0003, 0.0889], ["Si", 0.2571, 0.2462, 0.0882], ["Si", 0.9994, 0.5004, 0.0873], ["Si", 0.2524, 0.7492, 0.0858], ["Si", 0.5009, 0.9999, 0.0853], ["Si", 0.7478, 0.2496, 0.0866], ["Si", 0.4964, 0.5042, 0.0859], ["Si", 0.7545, 0.7443, 0.0866], ["Si", 0.1265, 0.3702, 0.0476], ["Si", 0.3823, 0.1306, 0.0395], ["Si", 0.1273, 0.8811, 0.0449], ["Si", 0.3683, 0.6243, 0.0373], ["Si", 0.6255, 0.3786, 0.0427], ["Si", 0.8699, 0.1178, 0.0439], ["Si", 0.626, 0.8672, 0.0431], ["Si", 0.8824, 0.622, 0.0393], ["Si", 0.0177, 0.2288, 0.0058], ["Si", 0.2263, 0.0282, 0.0003], ["Si", 0.9922, 0.7758, 0.9989], ["Si", 0.2493, 0.472, 0.9965], ["Si", 0.4809, 0.2883, 0.9947], ["Si", 0.7714, 0.9672, 0.9993], ["Si", 0.5279, 0.7254, 0.9958], ["Si", 0.7355, 0.5124, 0.9957], ["O", 0.7482, 0.2966, 0.4879], ["Ti", 0.9116, 0.3242, 0.7063], ["O", 0.9765, 0.5647, 0.8858], ["O", 0.8915, 0.7434, 0.729], ["O", 0.8991, 0.7099, 0.8211], ["O", 0.9343, 0.5146, 0.7006], ["O", 0.6725, 0.4071, 0.5744], ["Sc", 0.2851, 0.7333, 0.7397], ["O", 0.5073, 0.4694, 0.6546], ["Sc", 0.1587, 0.2231, 0.6847], ["O", 0.5952, 0.3327, 0.8329], ["O", 0.2905, 0.9207, 0.8615], ["O", 0.9287, 0.325, 0.5574], ["O", 0.3075, 0.7696, 0.478], ["O", 0.7695, 0.4639, 0.9463], ["Ti", 0.7656, 0.3835, 0.8053], ["O", 0.8805, 0.8705, 0.9865], ["O", 0.1506, 0.6136, 0.6387], ["O", 0.2789, 0.9801, 0.9543], ["O", 0.4752, 0.9304, 0.6703], ["Ti", 0.0814, 0.9238, 0.6685], ["O", 0.3406, 0.6804, 0.8909], ["O", 0.9065, 0.4764, 0.795], ["Sc", 0.9604, 0.1174, 0.762], ["O", 0.9607, 0.9729, 0.4856], ["O", 0.8524, 0.1698, 0.7132], ["Ti", 0.3331, 0.0342, 0.9015], ["O", 0.5056, 0.7735, 0.9463], ["O", 0.5009, 0.7241, 0.6272], ["O", 0.6212, 0.1138, 0.4556], ["O", 0.9937, 0.302, 0.6554], ["O", 0.9344, 0.8732, 0.6479], ["O", 0.051, 0.2803, 0.7367], ["O", 0.5415, 0.2353, 0.7485], ["O", 0.1552, 0.4508, 0.5532], ["Sc", 0.7956, 0.8686, 0.8318], ["O", 0.6179, 0.6128, 0.7212], ["Ti", 0.7879, 0.395, 0.5341], ["Sc", 0.5343, 0.6402, 0.7834], ["O", 0.6386, 0.9831, 0.8357], ["Sc", 0.7822, 0.603, 0.8642], ["O", 0.1312, 0.6133, 0.4547], ["O", 0.5627, 0.7014, 0.5375], ["O", 0.2899, 0.1176, 0.7166], ["Ti", 0.9577, 0.9368, 0.5434], ["Sc", 0.2267, 0.0387, 0.5885], ["O", 0.3794, 0.1394, 0.6009], ["O", 0.7998, 0.4018, 0.8666], ["Ti", 0.427, 0.2827, 0.6233], ["O", 0.078, 0.9996, 0.7255], ["Ti", 0.6628, 0.034, 0.8983], ["O", 0.6826, 0.7984, 0.7806], ["Sc", 0.8062, 0.5896, 0.7476], ["O", 0.376, 0.6585, 0.6898], ["Ti", 0.5297, 0.7373, 0.6914], ["O", 0.997, 0.4162, 0.4807], ["Sc", 0.9823, 0.1949, 0.6009], ["O", 0.7959, 0.5592, 0.5197], ["O", 0.1157, 0.8937, 0.5584], ["O", 0.1388, 0.7058, 0.8479], ["Ti", 0.3013, 0.7627, 0.842], ["O", 0.545, 0.283, 0.9479], ["O", 0.701, 0.7653, 0.8797], ["O", 0.335, 0.6334, 0.7925], ["O", 0.5879, 0.5554, 0.8879], ["O", 0.3738, 0.8918, 0.5691], ["O", 0.408, 0.0277, 0.7815], ["Sc", 0.7685, 0.8859, 0.7304], ["O", 0.2147, 0.8823, 0.6346], ["Ti", 0.2403, 0.0345, 0.7676], ["Sc", 0.6327, 0.3695, 0.9017], ["O", 0.1222, 0.7738, 0.7044], ["O", 0.7103, 0.0038, 0.9532], ["O", 0.7287, 0.664, 0.6018], ["Ti", 0.549, 0.9241, 0.79], ["O", 0.1408, 0.448, 0.8285], ["O", 0.0032, 0.2567, 0.8787], ["Sc", 0.3115, 0.5162, 0.6541], ["O", 0.2771, 0.1801, 0.8846], ["O", 0.4659, 0.7961, 0.7459], ["Ti", 0.0755, 0.6028, 0.6951], ["O", 0.1191, 0.1288, 0.9882], ["Sc", 0.3267, 0.4787, 0.5296], ["O", 0.3616, 0.3767, 0.9866], ["Sc", 0.4815, 0.0899, 0.7108], ["O", 0.0979, 0.6282, 0.767], ["Ti", 0.4963, 0.8876, 0.6147], ["O", 0.0628, 0.7385, 0.9553], ["O", 0.6552, 0.9138, 0.599], ["O", 0.6952, 0.808, 0.6761], ["Ti", 0.0887, 0.3318, 0.5256], ["O", 0.8522, 0.0126, 0.8712], ["O", 0.6167, 0.6247, 0.4461], ["Sc", 0.1681, 0.2579, 0.8434], ["O", 0.1257, 0.1822, 0.5597], ["Sc", 0.5762, 0.3909, 0.7091], ["O", 0.3076, 0.3013, 0.7993], ["O", 0.8422, 0.2181, 0.8053], ["O", 0.5296, 0.2305, 0.6673], ["Sc", 0.2013, 0.7476, 0.59], ["O", 0.9578, 0.3033, 0.967], ["O", 0.3201, 0.6583, 0.5529], ["O", 0.287, 0.3266, 0.6538], ["Sc", 0.0269, 0.8156, 0.7646], ["O", 0.718, 0.1941, 0.8936], ["O", 0.6211, 0.9976, 0.7423], ["Ti", 0.776, 0.8147, 0.6222], ["O", 0.8962, 0.0536, 0.5759], ["O", 0.4137, 0.4247, 0.5834], ["O", 0.4911, 0.9224, 0.4877], ["Sc", 0.2512, 0.4723, 0.7761], ["Sc", 0.5696, 0.547, 0.5982], ["O", 0.501, 0.0389, 0.9032], ["O", 0.1187, 0.1322, 0.4541], ["O", 0.1276, 0.116, 0.8012], ["Sc", 0.9375, 0.4048, 0.9171], ["Ti", 0.4747, 0.3081, 0.7935], ["O", 0.8914, 0.9468, 0.7792], ["O", 0.7501, 0.395, 0.7369], ["O", 0.1088, 0.0879, 0.6409], ["O", 0.2172, 0.8661, 0.7791], ["O", 0.4639, 0.4543, 0.7622], ["Ti", 0.0323, 0.5817, 0.8232], ["O", 0.2055, 0.4992, 0.7107], ["O", 0.2382, 0.3139, 0.4885], ["O", 0.1782, 0.5004, 0.9512], ["O", 0.4457, 0.4834, 0.4816], ["Ti", 0.5327, 0.7096, 0.892], ["Ti", 0.8636, 0.1759, 0.8627], ["O", 0.7607, 0.785, 0.4828], ["O", 0.8617, 0.8074, 0.5616], ["O", 0.6294, 0.6166, 0.9876], ["Ti", 0.7382, 0.7051, 0.5348], ["Sc", 0.1475, 0.6427, 0.9129], ["O", 0.6918, 0.5514, 0.8049], ["Ti", 0.4225, 0.7927, 0.5212], ["O", 0.4866, 0.7723, 0.8335]]}, "structure_after_r2scan": {"lattice_angstrom": [[10.88, 0.0, 0.0], [0.0, 10.88, 0.0], [0.0, 0.0, 30.941]], "sites_fractional": [["Si", 0.0181, 0.0247, 0.4397], ["Si", 0.2224, 0.2357, 0.4415], ["Si", 0.0288, 0.5063, 0.4397], ["Si", 0.2305, 0.716, 0.4417], ["Si", 0.529, 0.0168, 0.4405], ["Si", 0.7179, 0.2365, 0.4412], ["Si", 0.5108, 0.5195, 0.4379], ["Si", 0.7223, 0.7267, 0.4391], ["Si", 0.1294, 0.3734, 0.3926], ["Si", 0.3746, 0.1243, 0.4014], ["Si", 0.126, 0.8726, 0.4003], ["Si", 0.3722, 0.6256, 0.3941], ["Si", 0.6172, 0.3739, 0.3955], ["Si", 0.8715, 0.1318, 0.3987], ["Si", 0.6282, 0.8755, 0.3948], ["Si", 0.8768, 0.6195, 0.4004], ["Si", 0.9969, 0.2499, 0.3516], ["Si", 0.2513, 0.9979, 0.3544], ["Si", 0.9988, 0.7487, 0.3543], ["Si", 0.2523, 0.4995, 0.3499], ["Si", 0.4944, 0.2473, 0.3525], ["Si", 0.7539, 0.0025, 0.3521], ["Si", 0.4989, 0.7526, 0.3513], ["Si", 0.751, 0.4982, 0.3531], ["Si", 0.125, 0.125, 0.3077], ["Si", 0.375, 0.375, 0.3077], ["Si", 0.125, 0.625, 0.3077], ["Si", 0.375, 0.875, 0.3077], ["Si", 0.625, 0.125, 0.3077], ["Si", 0.875, 0.375, 0.3077], ["Si", 0.625, 0.625, 0.3077], ["Si", 0.875, 0.875, 0.3077], ["Si", 0.0, 0.0, 0.2637], ["Si", 0.25, 0.25, 0.2637], ["Si", 0.0, 0.5, 0.2637], ["Si", 0.25, 0.75, 0.2637], ["Si", 0.5, 0.0, 0.2637], ["Si", 0.75, 0.25, 0.2637], ["Si", 0.5, 0.5, 0.2637], ["Si", 0.75, 0.75, 0.2637], ["Si", 0.125, 0.375, 0.2198], ["Si", 0.375, 0.125, 0.2198], ["Si", 0.125, 0.875, 0.2198], ["Si", 0.375, 0.625, 0.2198], ["Si", 0.625, 0.375, 0.2198], ["Si", 0.875, 0.125, 0.2198], ["Si", 0.625, 0.875, 0.2198], ["Si", 0.875, 0.625, 0.2198], ["Si", 0.0, 0.25, 0.1758], ["Si", 0.25, 0.0, 0.1758], ["Si", 0.0, 0.75, 0.1758], ["Si", 0.25, 0.5, 0.1758], ["Si", 0.5, 0.25, 0.1758], ["Si", 0.75, 0.0, 0.1758], ["Si", 0.5, 0.75, 0.1758], ["Si", 0.75, 0.5, 0.1758], ["Si", 0.125, 0.125, 0.1319], ["Si", 0.375, 0.375, 0.1319], ["Si", 0.125, 0.625, 0.1319], ["Si", 0.375, 0.875, 0.1319], ["Si", 0.625, 0.125, 0.1319], ["Si", 0.875, 0.375, 0.1319], ["Si", 0.625, 0.625, 0.1319], ["Si", 0.875, 0.875, 0.1319], ["Si", 0.9973, 0.0018, 0.0889], ["Si", 0.2561, 0.2476, 0.0882], ["Si", 0.9988, 0.5012, 0.0877], ["Si", 0.2512, 0.7507, 0.0862], ["Si", 0.4998, 0.0011, 0.0856], ["Si", 0.7472, 0.2502, 0.087], ["Si", 0.4954, 0.5056, 0.0861], ["Si", 0.7531, 0.7458, 0.0867], ["Si", 0.1254, 0.3725, 0.0478], ["Si", 0.3821, 0.132, 0.0393], ["Si", 0.1264, 0.8827, 0.0452], ["Si", 0.3671, 0.6272, 0.0373], ["Si", 0.624, 0.3787, 0.0434], ["Si", 0.8695, 0.1211, 0.0437], ["Si", 0.6252, 0.8706, 0.043], ["Si", 0.882, 0.6237, 0.0396], ["Si", 0.0188, 0.2308, 0.0061], ["Si", 0.2251, 0.03, 0.0012], ["Si", 0.9897, 0.7793, 0.0], ["Si", 0.2485, 0.4756, 0.9976], ["Si", 0.4784, 0.2923, 0.9957], ["Si", 0.771, 0.9704, 0.9999], ["Si", 0.5284, 0.7271, 0.9969], ["Si", 0.7331, 0.5139, 0.9979], ["O", 0.7515, 0.3155, 0.4845], ["Ti", 0.907, 0.3295, 0.7043], ["O", 0.9744, 0.5708, 0.8856], ["O", 0.8832, 0.7493, 0.7303], ["O", 0.9038, 0.7273, 0.8221], ["O", 0.9299, 0.5187, 0.6992], ["O", 0.6779, 0.4878, 0.5578], ["Sc", 0.2786, 0.7414, 0.7382], ["O", 0.4925, 0.485, 0.6493], ["Sc", 0.1504, 0.2187, 0.6825], ["O", 0.5939, 0.3476, 0.8316], ["O", 0.2893, 0.9242, 0.8613], ["O", 0.9245, 0.33, 0.5569], ["O", 0.3059, 0.7476, 0.4874], ["O", 0.7674, 0.4632, 0.9482], ["Ti", 0.7611, 0.3925, 0.8049], ["O", 0.878, 0.8727, 0.9862], ["O", 0.1365, 0.6226, 0.6372], ["O", 0.2763, 0.9792, 0.9547], ["O", 0.4703, 0.9414, 0.6745], ["Ti", 0.0735, 0.9286, 0.6682], ["O", 0.3422, 0.6857, 0.8916], ["O", 0.8988, 0.4917, 0.7959], ["Sc", 0.959, 0.1277, 0.7616], ["O", 0.9589, 0.9681, 0.4838], ["O", 0.8464, 0.1765, 0.7146], ["Ti", 0.3291, 0.0365, 0.9026], ["O", 0.5086, 0.7778, 0.9469], ["O", 0.4933, 0.7588, 0.6266], ["O", 0.6261, 0.1233, 0.4563], ["O", 0.9828, 0.2971, 0.6533], ["O", 0.9203, 0.8912, 0.651], ["O", 0.0469, 0.2909, 0.7345], ["O", 0.538, 0.2516, 0.7472], ["O", 0.1618, 0.4461, 0.5513], ["Sc", 0.793, 0.8806, 0.8313], ["O", 0.6121, 0.6237, 0.7182], ["Ti", 0.8044, 0.4206, 0.527], ["Sc", 0.5292, 0.6506, 0.7807], ["O", 0.632, 0.9916, 0.8366], ["Sc", 0.7809, 0.6126, 0.8613], ["O", 0.1284, 0.6118, 0.4568], ["O", 0.5563, 0.7104, 0.5374], ["O", 0.2907, 0.1335, 0.7159], ["Ti", 0.9532, 0.9259, 0.5408], ["Sc", 0.2131, 0.0275, 0.5857], ["O", 0.3811, 0.0937, 0.6079], ["O", 0.7969, 0.4103, 0.8663], ["Ti", 0.4145, 0.2588, 0.6221], ["O", 0.0806, 0.0246, 0.7205], ["Ti", 0.6592, 0.0438, 0.8994], ["O", 0.6797, 0.8125, 0.7803], ["Sc", 0.7947, 0.5943, 0.7434], ["O", 0.3675, 0.6738, 0.6865], ["Ti", 0.5187, 0.7563, 0.6882], ["O", 0.9975, 0.4107, 0.4796], ["Sc", 0.9753, 0.1926, 0.5977], ["O", 0.8525, 0.5773, 0.5144], ["O", 0.1103, 0.8815, 0.5573], ["O", 0.141, 0.7077, 0.8484], ["Ti", 0.3032, 0.7655, 0.8429], ["O", 0.5429, 0.2887, 0.9485], ["O", 0.7007, 0.7732, 0.8781], ["O", 0.3305, 0.6416, 0.7914], ["O", 0.5909, 0.5638, 0.8886], ["O", 0.3618, 0.8786, 0.5666], ["O", 0.4032, 0.034, 0.7799], ["Sc", 0.7676, 0.8993, 0.7292], ["O", 0.2073, 0.8792, 0.6336], ["Ti", 0.2361, 0.0442, 0.7654], ["Sc", 0.6321, 0.379, 0.9041], ["O", 0.1109, 0.7796, 0.7047], ["O", 0.7107, 0.0109, 0.9534], ["O", 0.7108, 0.6867, 0.6038], ["Ti", 0.5472, 0.9333, 0.7897], ["O", 0.137, 0.452, 0.8283], ["O", 0.0007, 0.266, 0.8785], ["Sc", 0.3071, 0.5226, 0.6484], ["O", 0.2707, 0.1816, 0.8861], ["O", 0.4601, 0.805, 0.7457], ["Ti", 0.0708, 0.6091, 0.6924], ["O", 0.1195, 0.1308, 0.988], ["Sc", 0.3398, 0.4395, 0.5304], ["O", 0.3588, 0.3793, 0.9863], ["Sc", 0.48, 0.1025, 0.7127], ["O", 0.0952, 0.6305, 0.7684], ["Ti", 0.479, 0.9268, 0.6159], ["O", 0.0603, 0.7444, 0.9557], ["O", 0.6394, 0.9454, 0.6014], ["O", 0.6899, 0.8254, 0.6759], ["Ti", 0.0876, 0.3307, 0.5244], ["O", 0.8481, 0.0253, 0.8702], ["O", 0.6182, 0.6207, 0.4497], ["Sc", 0.1674, 0.2632, 0.8443], ["O", 0.1234, 0.1807, 0.5585], ["Sc", 0.5671, 0.4071, 0.7054], ["O", 0.3076, 0.315, 0.8008], ["O", 0.8407, 0.2305, 0.8052], ["O", 0.526, 0.2404, 0.6663], ["Sc", 0.2158, 0.7418, 0.5904], ["O", 0.9588, 0.3037, 0.9664], ["O", 0.3467, 0.6002, 0.5818], ["O", 0.2754, 0.3256, 0.6484], ["Sc", 0.0166, 0.8096, 0.7687], ["O", 0.7139, 0.2045, 0.894], ["O", 0.6208, 0.0114, 0.7436], ["Ti", 0.7619, 0.8387, 0.6211], ["O", 0.8972, 0.0461, 0.5734], ["O", 0.4357, 0.3479, 0.5742], ["O", 0.4855, 0.9408, 0.4844], ["Sc", 0.2433, 0.4816, 0.7744], ["Sc", 0.5421, 0.5873, 0.5938], ["O", 0.4969, 0.0461, 0.9049], ["O", 0.1184, 0.131, 0.4551], ["O", 0.1269, 0.1277, 0.8], ["Sc", 0.935, 0.4118, 0.9191], ["Ti", 0.4727, 0.3263, 0.792], ["O", 0.8933, 0.9557, 0.778], ["O", 0.7429, 0.4037, 0.7358], ["O", 0.1035, 0.0867, 0.6372], ["O", 0.2057, 0.8776, 0.7758], ["O", 0.4588, 0.4684, 0.7594], ["Ti", 0.0315, 0.5844, 0.8247], ["O", 0.2041, 0.5128, 0.7089], ["O", 0.242, 0.3069, 0.4888], ["O", 0.1761, 0.5069, 0.9523], ["O", 0.4474, 0.479, 0.4827], ["Ti", 0.5344, 0.7171, 0.8923], ["Ti", 0.8595, 0.1887, 0.8629], ["O", 0.751, 0.7816, 0.4874], ["O", 0.8527, 0.8054, 0.563], ["O", 0.628, 0.6174, 0.9877], ["Ti", 0.7439, 0.6853, 0.5375], ["Sc", 0.1462, 0.6493, 0.9143], ["O", 0.6872, 0.565, 0.8032], ["Ti", 0.4364, 0.8128, 0.517], ["O", 0.4857, 0.777, 0.8331]]}, "definitions": "The barrier for holes is the channel's valence edge less the insulator's, and that for electrons is the insulator's conduction edge less the channel's. By our own rule, the glass's valence edge passes over one filled level for every 20 anions, which in oxides usually puts it 0.2 to 0.7 eV under the highest, and with nitrogen can put it further. Its conduction edge passes over up to as many empty levels that are spread over fewer than ten atoms.", "run_times": ["r²SCAN and HSE06 on the channel's crystal in our DFT code (8 atoms): 26 s on 16 vCPUs (Intel Xeon).", "melt, quench and vibrations of the glass with PET-MAD, 6 runs (110 atoms): 2,311 to 3,301 s each on 4 vCPUs (AMD EPYC).", "r²SCAN relaxation of the glass in our DFT code, 6 runs (110 atoms): 186 to 826 s each on 16 vCPUs (AMD EPYC, Intel Xeon).", "levels of the glass in our DFT code, once with HSE06 and twice with dielectric-dependent PBE0, 6 runs (110 atoms): 238 to 871 s each on 16 vCPUs (AMD EPYC, Intel Xeon).", "melt and quench of the insulator on the channel with PET-MAD, 10 runs (225 atoms): 1,174 to 2,610 s each on 16 vCPUs (AMD EPYC).", "r²SCAN relaxation of the stack in our DFT code, 10 runs (225 atoms): 157 to 649 s each on 16 vCPUs (AMD EPYC, Intel Xeon)."]}